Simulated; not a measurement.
{"formula": "Sr3Ti2O7", "space_group": "I4/mmm", "property": "an insulator's quasiparticle gap, as photoemission measures it", "method": {"name": "G₀W₀, starting from the crystal as relaxed in r²SCAN", "program": "dft", "settings": {"start": "r²SCAN"}, "as_run": ["G₀W₀ from r²SCAN, by the DFT code, on the structure that r²SCAN relaxed in the DFT code, with the screening's full dependence on frequency and without spin–orbit coupling or phonons."], "by_quantity": ["band gap, least direct gap: G₀W₀ from r²SCAN"], "in_general": "One step of many-body perturbation theory corrects a starting functional's band edges for screened exchange and correlation. Excitons, phonons and spin–orbit coupling, which usually lower absorption edges, are left out. Started from r²SCAN it averaged 0.1 eV above 24 simple solids' measured gaps, and started from HSE06 0.3, scattering by 0.2. Those tests extrapolated the basis, where this calculation takes the DFT code's correction for it, and their errors needn't hold where compact d or f levels form a band edge. The DFT code calculates the quasiparticle levels. Our own scripts extrapolate them in k-points, apply the DFT code's correction for the incomplete basis, interpolate the corrections onto the crystal's denser bands, and for heavy atoms may estimate spin–orbit coupling from its effect in r²SCAN."}, "notes": ["G₀W₀ from r²SCAN, by the DFT code, on the structure that r²SCAN relaxed in the DFT code, with the screening's full dependence on frequency and without spin–orbit coupling or phonons."], "caution": "Some of these results are doubtful; see the notes after them.", "structure": {"cell": {"a": 3.902, "c": 20.343}, "sites": [["Sr", "2a", 0, 0, 0], ["Sr", "4e", 0, 0, 0.1843], ["Ti", "4e", 0, 0, 0.4024], ["O", "2b", 0, 0, 0.5], ["O", "4e", 0, 0, 0.3064], ["O", "8g", 0, 0.5, 0.0961]], "relaxed_in": "r²SCAN", "starting_structure": "a measured one from the Crystallography Open Database"}, "values": {"band_gap_by_G₀W₀_from_r²SCAN_in_eV": 3.65, "least_direct_gap_by_G₀W₀_from_r²SCAN_in_eV": 3.98, "excess_of_the_least_direct_gap_over_the_band_gap_by_G₀W₀_from_r²SCAN_in_eV": 0.33}, "notes_on_the_results": {"notes": ["Band gap by G₀W₀: 3.65 eV, indirect, from the zone-boundary point k = (0.5, 0.5, 0) to Γ. The least direct gap is 3.98 eV, at Γ. Here k is in the reciprocal axes of the conventional cell.", "In r²SCAN, G₀W₀'s two edge states lie 2.35 eV apart. With bare exact exchange in place of r²SCAN's exchange and correlation they would lie 14.6 eV apart, so screening takes back 10.9 eV. The quasiparticles' weights Z are 0.74 at the top and 0.75 at the bottom.", "Convergence: 72 k-points, with the screening and the empty bands cut off at 100 eV, give an unconverged 3.70 eV between the final edge states. Extrapolating the mesh, from 36 and 72 points, changes that by −0.01 eV. The DFT code's own correction for the incomplete basis, taken from two further runs on that finer mesh, one without it and one with it and with the program's own choice of bands and screening cutoff, changes those states' separation by −0.04 eV. The numerical error is about ±0.25 eV, mostly from the basis. That error's share from the basis isn't measured for this crystal, but is taken as 40% of the correction, and at least 0.25 eV.", "The compact d levels of Ti converge very slowly with the basis in GW, so where they form a band edge, the gap rests on the DFT code's correction for that basis, and may be off by a few tenths of an eV. But its accuracy isn't established for Ti, where the error may be larger. Spin–orbit coupling changes r²SCAN's gap by under 0.02 eV."], "on_the_method": {"caveats": ["The compact d levels of Ti converge very slowly with the basis in GW, so where they form a band edge, the gap rests on the DFT code's correction for that basis, and may be off by a few tenths of an eV. But its accuracy isn't established for Ti, where the error may be larger.", "The numerical error is about ±0.25 eV, mostly from the basis. That error's share from the basis isn't measured for this crystal, but is taken as 40% of the correction, and at least 0.25 eV."], "uncertainty_of_the_calculation": {"band gap": "0.25 eV"}}}, "run_times": {"this_calculation": ["G₀W₀@r²SCAN quasiparticle energies with their ground state (12 atoms, 36 k-points, 400 bands, 100 eV screening cutoff): 27 s on 4 vCPUs (AMD EPYC).", "G₀W₀@r²SCAN quasiparticle energies with their ground state (12 atoms, 72 k-points, 400 bands, 100 eV screening cutoff): 19 s on 16 vCPUs (AMD EPYC).", "G₀W₀@r²SCAN quasiparticle energies without the basis correction, with their ground state (12 atoms, 72 k-points, 400 bands, 100 eV screening cutoff): 38 s on 4 vCPUs (Intel Xeon).", "G₀W₀@r²SCAN quasiparticle energies with the basis correction, with their ground state (12 atoms, 72 k-points, 279 bands, 100 eV screening cutoff): 39 s on 4 vCPUs (Intel Xeon).", "r²SCAN single point with band energies, 2 runs (12 atoms, 64 k-points): 5 s (bands at 1 k-point) and 6 s (bands at 12 k-points) on 4 vCPUs.", "r²SCAN+SOC single point with band energies (12 atoms, 64 k-points, with a search for the band edges over many further k-points): 18 s on 16 vCPUs (Intel Xeon).", "Together these used 18 vCPU-minutes."]}}